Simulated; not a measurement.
{"formula": "SnRuS", "space_group": "P2_1/c", "property": "plasma frequency and Fermi velocity", "method": {"name": "r²SCAN", "program": "The DFT code and BoltzTraP2 26.3.1", "known_error": "In our tests on 28 metals, its plasma frequencies missed the measured ones by 13% in the median and were mostly too high, most of all in the magnets Fe and FeSn, at 1.7 and 2.6 times the measured."}, "notes": ["BoltzTraP2 interpolated the bands from 1896 irreducible k-points. The sums over the Fermi surface are at 300 K, without spin–orbit coupling. The plasma frequency is Drude's, unscreened. All electrons are taken to have one mean free path λ, which isn't calculated. Correlations that make electrons heavier are left out."], "values": {"plasma_frequency_eV": 2.22, "rms_fermi_velocity_1e5_m_per_s": 2.92, "resistivity_times_mean_free_path_1e-16_ohm_m2": 32.2, "lowest_plasma_frequency_eV": 1.79, "highest_plasma_frequency_eV": 2.59, "resistivity_times_mean_free_path_along_best_axis_1e-16_ohm_m2": 23.7, "resistivity_times_mean_free_path_along_worst_axis_1e-16_ohm_m2": 49.9}, "structure": {"cell": {"a": 6.228, "b": 6.149, "c": 6.255, "beta": 108.86}, "sites": [["Sn", "4e", 0.1386, 0.13, 0.3757], ["Ru", "4e", 0.3081, 0.5206, 0.3128], ["S", "4e", 0.3549, 0.6396, 0.672]], "relaxed_in": "r²SCAN", "starting_structure": "a calculated one from the Alexandria database"}, "ground_state": {"method": "r²SCAN", "program": "dft", "energy_above_hull_meV_per_atom": 83, "magnetic_order": "none"}, "notes_on_the_results": {"notes": ["The plasma frequency is 2.59 eV along b, 2.20 at 3° from a and 1.79 at 3° from the normal to the ab plane, with a root mean square of 2.22. On their own k-mesh, these sums have 0.42 states per eV and atom at the Fermi level.", "The resistivity times λ is 23.7 × 10⁻¹⁶ Ω m² along b, 32.3 at 10° from a and 49.9 at 10° from the normal to the ab plane, with a harmonic mean of 32.2."]}, "run_times": {"this_property": ["r²SCAN single point with band energies, 8 runs (12 atoms, 192 k-points): from 15 s (bands at 106 k-points) to 39 s (bands at 948 k-points) on 16 vCPUs (AMD EPYC), summing to 3.6 min.", "BoltzTraP2, band interpolation and Boltzmann transport, 4 runs (12 atoms, 5 bands): from 3 s (106 irreducible k-points) to 19 s (1,896 irreducible k-points) on 4 vCPUs (AMD EPYC), summing to 30 s.", "Together these used 59 vCPU-minutes."]}}